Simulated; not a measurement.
{"formula": "Ca3HfZr2N6", "space_group": "C2/m", "property": "point defect", "of": {"defect": "Nb on Zr's site"}, "method": {"name": "HSE06 supercell at one k-point, with the atoms held where r²SCAN left them after a search in PBEsol, and corrected for its size", "program": "VASP 6.6.1, with our DFT code for the band gap and the permittivities, and pydefect 0.10.1 for the correction"}, "notes": ["Charges from +1 to −1 were calculated, in a supercell of 72 atoms whose images lie 9.9 Å apart. There, at one mean-value k-point, away from Γ, VASP relaxed ten defect structures with PBEsol, and then, with r²SCAN, the best at each charge that the defect held. A relaxation stops, often at its first step in the second functional, once it is predicted to gain under 4 meV more in the first or 8 meV in the second, and that gain is counted. One that runs out of steps may have up to 50 meV left. The size correction (after Kumagai and Oba) uses a static permittivity of 29 to 93 by axis.", "Only the nearest neighbours are listed, so longer bonds may be left out.", "A shallow level's depth isn't the hybrid's own, since the model takes its mass and permittivity from the study in r²SCAN."], "caution": "Some of these results are doubtful; see the notes after them.", "values": {"host_band_gap_eV": 1.41, "stable_charges": [1, 0], "transition_levels": [{"charges": "+1/0", "above_valence_band_eV": 1.41, "below_conduction_band_eV": 0.0, "kind": "shallow donor"}]}, "structure": {"cell": {"a": 14.691, "b": 3.3, "c": 6.767, "beta": 105.31}, "sites": [["Ca", "2a", 0, 0, 0], ["Ca", "4i", 0.3335, 0, 0.6664], ["Hf", "2c", 0, 0, 0.5], ["Zr", "4i", 0.3337, 0, 0.1672], ["N", "4i", 0.1578, 0, 0.6016], ["N", "4i", 0.1744, 0, 0.0638], ["N", "4i", 0.4927, 0, 0.2718]], "relaxed_in": "r²SCAN", "starting_structure": "a calculated one from the Alexandria database"}, "ground_state": {"method": "r²SCAN", "program": "our DFT code", "energy_above_hull_meV_per_atom": 1, "magnetic_order": "none"}, "notes_on_the_results": {"notes": ["VASP then ran HSE06 on two of the defect's structures and on the perfect cell, with the atoms held. Those are the states that were stable in r²SCAN or might become so, with any other spin that lay lowest in PBEsol but that neither of the two could hold, and the hybrid hasn't tested any other charge. The valence-band top is the perfect cell's highest level, moved by r²SCAN's step from its k-point to the true top, and the gap of 1.4 eV is HSE06's by our DFT code. These values leave out spin–orbit coupling, which narrows the ground state's gap by 0.02 eV.", "As the Fermi level rises through the gap, the defect's charge goes from +1 to 0. (+1/0) is shallow: no deeper state of its electron was found, and a hydrogen-like model with a calculated band mass of 0.31 free-electron masses binds it by under 0.01 eV. No negative state was found to be stable in the gap.", "Counting from the valence-band top, the study from r²SCAN's energies, in the same gap, has (+1/0) shallow, under 0.01 eV from the conduction-band bottom by a hydrogen-like model.", "At a charge of +1, it has 6 N at 2.12 to 2.25 Å, where Zr had 6 N at 2.26 Å.", "Where Nb has a partly filled d or f shell, its levels are less sure, since its structures and spins come from semilocal functionals, and a hybrid too can misplace such a shell. At a charge of −1 the extra electrons spread widely from each of the search's usual starting structures that settled in PBEsol, whose conduction band lies too low. So four distorted starting structures were relaxed again at a k-point where that band lies 0.48 eV higher. None gave a settled structure with those electrons localised in the gap. A DX centre isn't ruled out.", "The remaining notes are on the crystal's structure and ground state.", "At its size, the gap in r²SCAN is typically 20 to 40% too narrow, by our tests, and can be under half the real one."], "on_the_method": {"known_error": "Twenty donors' levels were 0.13 eV from measured ones on average, but the eight deeper than 0.1 eV were 0.3 off and the worst 1.2."}}, "run_times": {"this_property": ["Our DFT code, r²SCAN single point (12 atoms, 64 k-points): 11 s on 4 vCPUs (AMD EPYC).", "Our DFT code, HSE06 single point with band energies (12 atoms, 96 k-points, bands at 2 k-points): 52 min on 16 vCPUs (AMD EPYC).", "Our DFT code, r²SCAN single point with band energies (12 atoms, 135 k-points, bands at 4 k-points): 20 s on 4 vCPUs (Intel Xeon).", "Our DFT code, r²SCAN DFPT Γ-point phonons, permittivity and Born charges with their ground state (12 atoms, 160 k-points, further k-points of its own for the field's response): 89 s on 16 vCPUs (AMD EPYC).", "pydefect, finite-size charge corrections, 10 runs: 2 to 4 s each on 4 vCPUs, summing to 22 s.", "Its runs, timed or not, include those on the perfect crystal, and the semilocal search for the defect's structures."]}}